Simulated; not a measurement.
{"formula": "CaMnP2O7", "space_group": "P-1", "property": "electric field gradients and quadrupole couplings", "method": {"name": "r²SCAN+U (U = 1.7 eV on Mn)", "program": "dft", "known_error": "In our tests on 74 crystals, none a known magnet or with a U, 83 quadrupole couplings lay typically 10% from the measured ones, but small ones can be far off, and in four salts with nearly degenerate d orbitals Fe's Mössbauer splittings were mostly 1.6 to 3 times too large."}, "notes": ["The gradients are for atoms at rest. Vzz is the tensor's principal value of largest size. A coupling is the size of eQVzz/h, for the isotope's tabulated quadrupole moment Q (Stone, IAEA, INDC(NDS)-0833, 2021). A site's number counts its element's sites in the structure's order.", "The gradients are those of the magnetic state, whose order, uneven filling of the orbitals or slight distortion can give a site a gradient or an asymmetry that the structure's symmetry forbids. Where it makes a site's atoms differ, the largest is given. An NQR line leaves out the hyperfine field of that order, which would split it.", "The remaining notes are on the crystal's structure and ground state.", "In our tests on oxides of divalent Mn or Ni, the gap in r²SCAN with a U was mostly too narrow, by up to 1.8 eV.", "r²SCAN+U can choose the wrong magnetic order, or give one to a crystal that really has none."], "structure": {"cell": {"a": 6.548, "b": 6.643, "c": 6.606, "alpha": 65.95, "beta": 83.13, "gamma": 87.22}, "sites": [["Ca", "2i", 0.1298, 0.3143, 0.2358], ["Mn", "2i", 0.3498, 0.7331, 0.3951], ["P", "2i", 0.1458, 0.2406, 0.7357], ["P", "2i", 0.3675, 0.8184, 0.8639], ["O", "2i", 0.02, 0.8086, 0.3823], ["O", "2i", 0.0672, 0.3574, 0.8821], ["O", "2i", 0.2364, 0.0162, 0.9017], ["O", "2i", 0.2539, 0.759, 0.7095], ["O", "2i", 0.3219, 0.3612, 0.5554], ["O", "2i", 0.3674, 0.644, 0.1005], ["O", "2i", 0.4192, 0.0859, 0.2425]], "relaxed_in": "r²SCAN+U (U = 1.7 eV on Mn)", "starting_structure": "a measured one from the Crystallography Open Database"}, "values": {"sites": {"Ca": {"Vzz_1e21_V_per_m2": 2.89, "asymmetry": 0.47, "isotope": "43Ca", "quadrupole_coupling_size_MHz": 2.85, "highest_NQR_line_MHz": 0.597}, "Mn": {"Vzz_1e21_V_per_m2": -1.8, "asymmetry": 0.26, "Vzz_axis": "at 35° to its shortest bond (to O)", "isotope": "55Mn", "quadrupole_coupling_size_MHz": 14.4, "highest_NQR_line_MHz": 4.25}, "P1": {"Vzz_1e21_V_per_m2": 4.63, "asymmetry": 0.43}, "P2": {"Vzz_1e21_V_per_m2": 6.71, "asymmetry": 0.25}, "O1": {"Vzz_1e21_V_per_m2": 8.05, "asymmetry": 0.21, "isotope": "17O", "quadrupole_coupling_size_MHz": 4.99, "highest_NQR_line_MHz": 1.48}, "O2": {"Vzz_1e21_V_per_m2": 8.47, "asymmetry": 0.39, "isotope": "17O", "quadrupole_coupling_size_MHz": 5.24, "highest_NQR_line_MHz": 1.53}, "O3": {"Vzz_1e21_V_per_m2": 13.0, "asymmetry": 0.39, "isotope": "17O", "quadrupole_coupling_size_MHz": 8.02, "highest_NQR_line_MHz": 2.34}, "O4": {"Vzz_1e21_V_per_m2": 8.67, "asymmetry": 0.33, "isotope": "17O", "quadrupole_coupling_size_MHz": 5.37, "highest_NQR_line_MHz": 1.58}, "O5": {"Vzz_1e21_V_per_m2": 7.82, "asymmetry": 0.42, "isotope": "17O", "quadrupole_coupling_size_MHz": 4.84, "highest_NQR_line_MHz": 1.41}, "O6": {"Vzz_1e21_V_per_m2": 8.63, "asymmetry": 0.45, "isotope": "17O", "quadrupole_coupling_size_MHz": 5.34, "highest_NQR_line_MHz": 1.55}, "O7": {"Vzz_1e21_V_per_m2": 8.71, "asymmetry": 0.59, "isotope": "17O", "quadrupole_coupling_size_MHz": 5.39, "highest_NQR_line_MHz": 1.53}}}, "ground_state": {"method": "r²SCAN+U", "program": "dft", "energy_above_hull_meV_per_atom": 0, "magnetic_order": "antiferromagnetic"}, "notes_on_the_results": {"notes": ["By Löwdin's projections, Mn's d orbitals hold 5.19 electrons, and dxy + dx²−y² − (dxz + dyz)/2 − dz² is −0.01, with z along the axis of Vzz. These counts move charge from anions to cations, so they compare only between sites with like neighbours, and to about 0.03 electron. A positive imbalance makes Vzz more positive, but uneven p orbitals, which aren't counted, often outweigh it."]}, "run_times": {"this_property": ["r²SCAN+U single point with electric field gradients (44 atoms, 75 k-points, spin-polarised): 33 s on 16 vCPUs (AMD EPYC).", "r²SCAN+U single point (44 atoms, 75 k-points, spin-polarised): 39 s on 16 vCPUs (AMD EPYC).", "Together these used 19 vCPU-minutes."]}}